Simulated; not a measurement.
{"formula": "Hg2Ni2SF6", "space_group": "Fd-3m", "property": "magnetic ground state among collinear orders", "method": {"name": "r²SCAN+U (U = 2.4 eV on Ni)", "program": "dft", "known_error": "On oxides and halides with a U in our tests, it told rightly whether a magnet has a net moment or is an antiferromagnet in 158 of 184, missed measured ordered moments by 0.3 μB on average, and gave an order to 10 of 11 that really have none. Its competing phases and elements may have used one too. Put on one zero, their energies agreed within 0.13 meV per atom in nine of ten, but about one magnetic run in fifty ended in another state."}, "notes": ["The moments are spins alone, and a site's is that within a sphere whose radius is about 0.4 of its atom's shortest bond.", "The values with spin–orbit coupling rest on a further run, with no atom moved and the spins started along c. All the others leave it out.", "In our tests on five chlorides and bromides, the gap in r²SCAN with a U was up to 1.5 eV too narrow. We have tested no fluoride, whose gap may be several eV too narrow."], "caution": "Some of these results are doubtful; see the notes after them.", "structure": {"origin_choice": 2, "cell": {"a": 10.731}, "sites": [["Hg", "16c", 0, 0, 0], ["Ni", "16d", 0.5, 0.5, 0.5], ["S", "8a", 0.125, 0.125, 0.125], ["F", "48f", 0.4309, 0.125, 0.125]], "relaxed_in": "r²SCAN+U (U = 2.4 eV on Ni)", "starting_structure": "a calculated one from the Materials Project"}, "values": {"magnetic_order": "antiferromagnetic", "kind_of_order_is_decided_in_this_method": true, "net_moment_μB_per_formula_unit": 0.0, "site_moments_μB": {"Ni": [1.76, -1.76], "F": [0.05, -0.05, 0.0]}, "with_spin_orbit": {"sizes_of_spin_moments_μB": {"Ni": 1.76}}, "without_it_on_the_same_k_points": {"sizes_of_spin_moments_μB": {"Ni": 1.76}}, "list_of_orders": [{"order": "the ground state's order (spins opposed in 2/3 of the Ni–Ni pairs at 3.79 Å and 2/3 at 6.57 Å)", "energy_meV_per_magnetic_atom": -14.9}, {"order": "spins opposed in 2/3 of the Ni–Ni pairs at 3.79 Å and 1/3 at 6.57 Å", "energy_meV_per_magnetic_atom": -14.6}, {"order": "spins opposed in half of the Ni–Ni pairs at 3.79 Å and half at 6.57 Å", "energy_meV_per_magnetic_atom": -11.1}, {"order": "spins opposed in 1/3 of the Ni–Ni pairs at 3.79 Å and 2/3 at 6.57 Å", "energy_meV_per_magnetic_atom": -7.6}, {"order": "parallel spins", "energy_meV_per_magnetic_atom": 0}]}, "ground_state": {"method": "r²SCAN+U", "program": "dft", "energy_above_hull_meV_per_atom": 0}, "notes_on_the_results": {"notes": ["By their coarse meshes of k-points, the list's energies can be several meV off.", "Spins are opposed in 2/3 of the Ni–Ni pairs at 3.79 Å. The spins form alternating (100) layers, 2.7 Å apart.", "This is the lowest state found from six collinear starts. The list's distances and energies, per Ni, are from rougher runs with fewer k-points, on the structure relaxed from parallel spins. With the full k-points, and relaxed only where that promised a gain, this state lies 14.9 meV per Ni below parallel spins. Relaxing this order promised next to no gain, so its structure is the one to which the parallel start relaxed. The list leaves out the state without moments, which lies at +2647."]}}